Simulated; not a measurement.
{"formula": "W2Rh2Pt", "space_group": "C2/c", "property": "optical response and colour of a metal", "method": {"name": "r²SCAN", "program": "dft", "known_error": "In our tests on 21 metals, its reflectance near 633 nm missed the measured one by 4 percentage points in the median, but by 19 to 28 in copper, TiN and AuAl₂, and in an earlier test by 38 in VN."}, "notes": ["The spectrum is that of independent particles, without local fields or spin–orbit coupling. The free electrons' damping isn't calculated, but taken as 0.1 eV. The transitions between bands are smeared by 0.1 eV, and their lifetimes, which would smooth peaks and dips, are left out.", "A reflectance is a flat surface's at normal incidence, and the colour is that of its mirror reflection in daylight. They and ε are means over polarisations. The film is free-standing and has that mean ε, and the sunlight is AM1.5G. The sphere is far smaller than the wavelength, and a value for a range is a mean over photon energy.", "The lowest plasmon is taken as the first energy at which ε₁ rises through zero with an ε₂ under 2, or under 5 if that zero is sharp."], "values": {"unscreened_plasma_energy_of_free_electrons_eV": 3.6, "least_unscreened_plasma_energy_over_polarisations_eV": 3.14, "polarisation_of_plasmon_and_onset": "in the direction in which the crystal conducts best", "lowest_plasmon_eV": null, "interband_onset_eV": null, "reflectance_percent": {"450 nm": 60, "550 nm": 60, "633 nm": 61, "650 nm": 61}, "permittivity_at_633_nm": {"ε1": 3.6, "ε2": 35}, "interband_ε2": {"0.5 eV": 121, "0.75 eV": 73, "1 eV": 57, "1.25 eV": 48, "1.5 eV": 39, "2 eV": 35, "3 eV": 28, "5 eV": 12}, "colour_CIELAB": {"L*": 82, "a*": 0, "b*": 0, "C*": 0}, "sunlight_absorbed_by_an_opaque_piece_percent": 36, "daylight_through_a_10_nm_film_percent": 12, "width_of_hyperbolic_range_eV": 0.0, "absorption_of_a_small_sphere_in_water_um2_per_um3": {"400 to 700 nm": 8.1, "700 to 1350 nm": 3.3}, "mean_interband_ε2_from_800_to_2500_nm": 63}, "structure": {"cell": {"a": 9.324, "b": 4.787, "c": 7.121, "beta": 111.81}, "sites": [["W", "8f", 0.1058, 0.1597, 0.4655], ["Rh", "8f", 0.1957, 0.3271, 0.1497], ["Pt", "4e", 0, 0.6655, 0.25]], "relaxed_in": "r²SCAN", "starting_structure": "a calculated one from the Alexandria database"}, "ground_state": {"method": "r²SCAN", "program": "dft", "energy_above_hull_meV_per_atom": 98, "magnetic_order": "none"}, "notes_on_the_results": {"notes": ["The free electrons' plasma energy is 3.60 eV (4.1 at 5° from a, 3.6 along b and 3.1 nearly perpendicular to the ab plane). The plasmon is given for light polarised in the direction in which the crystal conducts best. That polarisation's ε₁ first rises through zero at 1.56 eV, but with an ε₂ of 39 that is too damped to count as a plasmon. That polarisation has no plasmon up to 24 eV.", "For light polarised in the direction in which the crystal conducts best, the ε₂ of the transitions between bands is already over 1 at 0.3 eV, the lowest energy that is looked at, so no onset is given.", "At 633 nm, by axis, ε is −2.5 + 42i nearly perpendicular to the bc plane, 6.2 + 34i at 7° from c and 7.2 + 30i along b. Depending on the polarisation, the reflectance runs from 57 to 66%, a contrast of 8 points by the unrounded values.", "The absorption of a small sphere of it in water has no strong, clear peak between 0.5 and 5 eV, but rises to 41 μm² per μm³ by 5 eV. The sphere's plasmon needs ε₁ near −3.5 and a small ε₂.", "From 1.87 eV to 3.44 eV, ε₁ is negative for one polarisation and positive for another, and that is the widest of several such stretches. But to count as hyperbolic it has to be larger in size than ε₂ in both, and no such range is 0.05 eV wide. Within that stretch it comes nearest at 2.93 eV, where ε is −7.1 + 30i at 8° from a and 6.2 + 26i along b."]}, "run_times": {"this_property": ["r²SCAN single point with independent-particle optics (10 atoms, 400 k-points, 177 bands, k·p interpolation between the k-points): 3.8 min on 4 vCPUs (AMD EPYC)."]}}